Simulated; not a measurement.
{"formula": "K3LiNp2S6", "space_group": "C2/m", "property": "band gap", "method": {"name": "HSE06, without phonons or spin–orbit coupling", "program": "dft", "known_error": "We have no test on such magnets, and in our tests on four magnetic dioxides of actinides HSE06 missed the measured gap by 0.3 eV on average."}, "notes": ["Whether the gap is direct is judged in the zone of the magnetic cell, which is twice as large as the crystal's primitive cell and folds its bands.", "Spin–orbit coupling, which is left out, splits a partly filled f shell, and may change this gap markedly.", "The remaining notes are on the crystal's structure and ground state.", "A partly filled 5f shell has several states in r²SCAN, and a calculation can end in one that is up to 0.1 eV per atom above the lowest, with another gap and another ranking of the magnetic orders.", "The ground state's moments on neptunium are the spins alone, without the orbital moments that spin–orbit coupling brings. The real moments on neptunium, and their order, may be quite different, or they may vanish.", "r²SCAN puts the filled 5f levels of neptunium too high and the empty ones too low, so the real gap may be much wider than r²SCAN's.", "r²SCAN+rVV10 can choose the wrong magnetic order, or give one to a crystal that really has none."], "values": {"band_gap_eV": 2.54, "gap_type": "direct", "least_direct_gap_eV": 2.54, "band_gap_with_spin_orbit_eV": null}, "structure": {"cell": {"a": 6.981, "b": 12.101, "c": 7.578, "beta": 107.7}, "sites": [["K", "2a", 0, 0, 0], ["K", "4g", 0, 0.341, 0], ["Li", "2d", 0, 0.5, 0.5], ["Np", "4h", 0, 0.1672, 0.5], ["S", "4i", 0.2211, 0, 0.6996], ["S", "8j", 0.2418, 0.3259, 0.704]], "relaxed_in": "r²SCAN+rVV10", "starting_structure": "a calculated one from the Alexandria database"}, "ground_state": {"method": "r²SCAN+rVV10", "program": "dft", "energy_above_hull_meV_per_atom": 1, "band_gap_eV": 1.14, "band_gap_with_spin_orbit_eV": 0.99, "magnetic_order": "antiferromagnetic"}, "notes_on_the_results": {"notes": ["HSE06 with spin–orbit coupling isn't set up here for magnets. The change that the coupling makes in r²SCAN+rVV10 would leave a gap of 2.39 eV, but what it does to this partly filled shell there needn't hold in HSE06."]}, "run_times": {"this_property": ["HSE06 single point with band energies, with its SCF unconverged (24 atoms, 18 k-points, bands at 8 k-points, spin-polarised): 2.5 min on 32 vCPUs (Intel Xeon).", "HSE06 single point with band energies, 2 runs (24 atoms, 18 k-points, bands at 8 k-points, spin-polarised): 15 to 24 min each on 32 vCPUs (Intel Xeon).", "PBEsol+U single point, 2 runs (24 atoms, 6 k-points, spin-polarised): 21 to 53 s each on 4 vCPUs (Intel Xeon).", "PBEsol+U single point (24 atoms, 6 k-points, spin-polarised): 45 s on 16 vCPUs (AMD EPYC).", "PBEsol+U search for the lowest filling of the orbitals (24 atoms, 6 k-points, spin-polarised, light settings): 9.2 min on 4 vCPUs (Intel Xeon).", "Together these used 23 vCPU-hours."]}}